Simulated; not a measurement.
{"formula": "GaTe", "space_group": "C2/m", "property": "the elastic constants, and the bulk, shear and Young's moduli, in HSE06+D3", "method": {"name": "small strains in HSE06, starting from the crystal as relaxed in HSE06+D3", "program": "dft", "run_in": "HSE06+D3", "as_run": ["The DFT code strained the relaxed crystal in HSE06+D3. Its stresses are corrected for a coarse k-mesh by runs of r²SCAN+rVV10."], "by_quantity": ["bulk modulus: HSE06+D3, Hill's mean"], "in_general": "The crystal is relaxed in HSE06, with D3 dispersion if its ground state is in HSE06+D3 or has layers, chains or molecules, and strained slightly along each independent direction, in its magnetic order. Each cell's atoms are relaxed on a coarse k-mesh, and r²SCAN's change of stress on a fine one corrects for that, except in magnetic, correlated or nearly gapless insulators. The moduli are Hill's means at 0 K. The DFT code relaxes the crystal and each strained cell's atoms, and gives the stresses. Our own scripts combine them and fit the constants."}, "notes": ["The DFT code strained the relaxed crystal in HSE06+D3. Its stresses are corrected for a coarse k-mesh by runs of r²SCAN+rVV10."], "caution": "Some of these results are doubtful; see the notes after them.", "values": {"bulk_modulus_in_HSE06+D3_in_GPa": 31, "shear_modulus_in_HSE06+D3_in_GPa": 20, "Young's_modulus_in_HSE06+D3_in_GPa": 49}, "structure": {"cell": {"a": 16.923, "b": 4.049, "c": 10.24, "beta": 102.78}, "sites": [["Ga", "4i", 0.0637, 0, 0.0825], ["Ga", "4i", 0.2566, 0, 0.7009], ["Ga", "4i", 0.3632, 0, 0.5783], ["Te", "4i", 0.0386, 0, 0.3306], ["Te", "4i", 0.3456, 0, 0.3176], ["Te", "4i", 0.3409, 0, 0.9511]], "relaxed_in": "HSE06+D3", "starting_structure": "a measured one from the Crystallography Open Database"}, "notes_on_the_results": {"notes": ["Elastic constants in GPa (atoms relaxed under strains of about 1%, x along a and y in the plane of a and b): C₁₁ = 44.7, C₁₂ = 27.8, C₁₃ = 9.9, C₂₂ = 89.0, C₂₃ = 7.3, C₃₃ = 85.6, C₄₄ = 13.3, C₅₅ = 14.2, C₆₆ = 31.0, C₁₅ = 8.5, C₂₅ = 6.9, C₃₅ = 6.3, C₄₆ = 9.1.", "A polycrystal, by Hill's mean: bulk modulus 31.0 GPa, shear modulus 19.8 GPa, Young's modulus 49.0 GPa, Poisson's ratio 0.24. The crystal is so anisotropic that the mean is only a rough guide, since Reuss's and Voigt's bounds put the shear modulus between 16.3 and 23.3 GPa.", "Held at HSE06+D3's lattice and not its own, and with its atoms relaxed, r²SCAN+rVV10 gives a bulk modulus of 37.5 GPa and a shear modulus of 20.3 GPa."]}, "run_times": {"this_calculation": ["r²SCAN+rVV10 relaxation in a fixed cell for the elastic constants, 9 runs (12 atoms, 60 k-points): from 82 s (4 steps) to 8.9 min (5 steps) on 16 vCPUs (Intel Xeon), summing to 27 min.", "HSE06+D3 relaxation in a fixed cell for the elastic constants, 8 runs (12 atoms, 25 k-points, 3 steps): 8.7 to 20 min each on 16 vCPUs (Intel Xeon), summing to 95 min.", "r²SCAN+rVV10 single point for the elastic constants, 12 runs (12 atoms): from 21 s (25 k-points) to 33 s (60 k-points) on 4 vCPUs (Intel Xeon), summing to 5.3 min.", "r²SCAN+rVV10 single point for the elastic constants, 4 runs (12 atoms, 60 k-points): 13 to 28 s each on 16 vCPUs (Intel Xeon), summing to 83 s.", "Together these used 33 vCPU-hours."]}}